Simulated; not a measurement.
{"series": "Guests making the same hops into vacancies of amorphous TiSi, in which only the guest changes", "guest": "Zr", "host": "amorphous TiSi", "what": "One Zr atom on a site of Ti, hopping into a vacancy of that site's element beside it. A real glass needn't diffuse by vacancies, which can close up, above all when it's warm.", "method": "Plane-wave PAW DFT in our DFT code, in neutral cells at the host's own lattice, with a Gaussian smearing of 0.1 eV and no vibrational terms. r²SCAN relaxed the atoms to about 0.025 eV/Å, and ran climbing-image elastic bands to 0.06, at the one k-point (¼, ¼, ¼) and without the program's default test that a top has only one unstable direction. Its energies are single points with a search for lower electronic states, on a shifted 2×2×2 mesh, with a smooth cutoff centred on 510 eV, and are extrapolated to no smearing. PBEsol and RPBE have the same structures, scaled to the host's volume in that functional, with no relaxation or search of their own, so a very low barrier can come out negative. They start from r²SCAN's state, or for a foreign guest from V to Ni afresh, with a moment on it.", "search": "The learned potential PET-MAD-S 1.6 tried 24 random vacancies, each with up to three of its nearest like atoms. 23 stayed open at both ends of a hop with a barrier, and each took its easiest such hop. r²SCAN ran 12 of them for the host's own atom, and these are among those that it confirmed. So they aren't a fair sample of all its sites, and probably favour that atom over a guest. A guest starts from that atom's band. The potential also relaxed three bowed paths for it, and r²SCAN ran the lowest that went another way, if that was about as low. Other neighbours' hops, and the vacancy's way back round the guest, weren't tried.", "definitions": "The substitution energy is that of exchanging a host atom for the guest, with both elements as reservoirs. It and the binding count from any lower state to which the host relaxed once its atom was put back (host_settled_by_eV). A vacancy's formation energy is against its own element too. The binding is positive where the guest makes the vacancy cheaper to form. The barrier is the path's top over its start. The activation over the host's own atom is the guest's barrier, less that atom's on the same hop and less the binding. An element's reference is its crystal, relaxed in each functional: hexagonal close-packed Zr; hexagonal close-packed Ti. A rate is (kT/h) exp(−barrier/kT), with that prefactor assumed, for a guest that is already at the start. It ignores the hop back, and so is no rate of diffusion. Neighbours lie within 0.45 Å of the sum of the two covalent radii. Charges and volumes are Bader's, and are null where the program warned of unstable basins at or beside the guest, and for Be, whose charges proved erratic. Moments are Hirshfeld's, and in a host that is otherwise no magnet a small one on the cell alone may be an artefact. atoms_near lists those within 3.6 Å of the guest, by their x, y and z from it in Å. band is at the one k-point, and gives each image's distance of the guest from its start in Å, and its energy in eV. Of the other bands, an unfinished one was usually stopped as too high, so its top is no saddle, and one to no well ends under 0.05 eV below its top. band's_warnings are the program's own codes. estimated_change_at_a_relaxed_volume_eV comes from the pressures and the bulk modulus, and isn't included in any value.", "lab_check": "This sort of host hasn't been checked. In metallic glasses, changes between guests in the main method's mean activation over the host's own atom missed those in measured activation energies of diffusion by 105% of their size.", "known_errors": "Sites differ, and one guest's barriers in one host scatter by a median 60% of their mean. A missed path leaves a barrier too high. Twice as many bowed paths from another seed moved 48 barriers by a mean of 0.000 eV (0.0% of their mean size). Going from the one k-point to the mesh moved 1309 barriers of voids and vacancies by a mean of 0.05 eV (5% of their mean size), and a 3×3×3 mesh then moved 16 voids' barriers by a mean of 0.02 eV (1% of their mean size). VASP's r²SCAN, on the same structures, differed from 23 barriers by a mean of 0.005 eV (0.5% of their mean size). The test of a top's order left 13 voids' barriers unchanged, 12 of them in metallic glasses. Three more, in trial cells of nitrides, gave no comparison, as the repeat found a lower start. No larger cell was tried.", "the_host": {"cells": "3 periodic cells with no surface, chosen from four or five for a low energy and no strong Bragg peak, though so small a cell can be partly ordered or demixed. Learned potentials quenched them from the melt (NEP89, under 1 GPa, at about 2, 10 and 30 K/ps). The learned PET-MAD-S 1.6 annealed each briefly and kept whichever of 450 or more local disturbances, swaps of unlike atoms among them, lowered it, and r²SCAN relaxed it to about zero stress. Such a glass can still settle further, and a deposited film can be more porous, less pure or crystalline.", "atoms_in_a_cell": {"Si": 54, "Ti": 54}, "in_r²SCAN_without_spin": {"density_g_cm3": 4.21, "one_cell's_rough_bulk_modulus_GPa": 140, "states_at_the_Fermi_level_per_eV_and_atom": 0.58, "mean_Bader_charges_e": {"Si": -1.16, "Ti": 1.16}}}, "over_the_hops": {"on_Ti_sites": {"substitution_energy_eV": {"count": 4, "mean": {"r²SCAN": -0.09, "PBEsol": -0.11, "RPBE": -0.12}, "r²SCAN's_range": [-0.55, 0.17], "r²SCAN's_standard_error": 0.16, "methods'_agreement_beyond_0.05_eV": {"on_each_member's_sign": {"agree": 4, "disagree": 0}, "on_each_pair's_order": {"agree": 5, "disagree": 0, "too_close_to_tell": 1}}}, "binding_to_the_vacancy_eV": {"count": 3, "mean": {"r²SCAN": 0.21, "PBEsol": 0.2, "RPBE": 0.18}, "r²SCAN's_range": [0.14, 0.28], "r²SCAN's_standard_error": 0.04, "methods'_agreement_beyond_0.05_eV": {"on_each_member's_sign": {"agree": 3, "disagree": 0}, "on_each_pair's_order": {"agree": 2, "disagree": 0, "too_close_to_tell": 1}}}, "barrier_eV": {"count": 4, "mean": {"r²SCAN": 1.02, "PBEsol": 1.04, "RPBE": 0.95}, "r²SCAN's_range": [0.85, 1.17], "r²SCAN's_standard_error": 0.07, "methods'_agreement_beyond_0.05_eV": {"on_each_member's_sign": {"agree": 4, "disagree": 0}, "on_each_pair's_order": {"agree": 5, "disagree": 0, "too_close_to_tell": 1}}}, "activation_over_the_host's_own_atom_eV": {"count": 3, "mean": {"r²SCAN": -0.16, "PBEsol": -0.14, "RPBE": -0.12}, "r²SCAN's_range": [-0.25, -0.06], "r²SCAN's_standard_error": 0.06, "methods'_agreement_beyond_0.05_eV": {"on_each_member's_sign": {"agree": 2, "disagree": 0, "too_close_to_tell": 1}, "on_each_pair's_order": {"agree": 3, "disagree": 0}}}}}, "hops": [{"hop": 1, "cell": 1, "between_sites_of": "Ti", "barrier_eV": {"r²SCAN": 0.85, "PBEsol": 0.87, "RPBE": 0.75}, "end_over_start_eV": {"r²SCAN": -0.69, "PBEsol": -0.59, "RPBE": -0.64}, "substitution_energy_eV": {"r²SCAN": -0.07, "PBEsol": -0.12, "RPBE": -0.12}, "binding_to_the_vacancy_eV": {"r²SCAN": 0.22, "PBEsol": 0.19, "RPBE": 0.18}, "activation_over_the_host's_own_atom_eV": {"r²SCAN": -0.16, "PBEsol": -0.14, "RPBE": -0.13}, "barrier_of_the_host's_own_atom_eV": {"r²SCAN": 0.79, "RPBE": 0.7}, "vacancy's_formation_energy_with_no_guest_eV": {"r²SCAN": 2.57, "PBEsol": 2.69, "RPBE": 2.38}, "log10_of_the_hop's_rate_per_s": {"100 °C": {"r²SCAN": 1.5, "PBEsol": 1.1, "RPBE": 2.8, "spread": 1.7}, "400 °C": {"r²SCAN": 6.8, "PBEsol": 6.6, "RPBE": 7.5, "spread": 0.9}}, "in_r²SCAN": {"with_no_vacancy": {"distance_from_the_site_Å": 0.1, "neighbours": {"Si": {"count": 7, "shortest_Å": 2.72, "mean_Å": 2.86}, "Ti": {"count": 7, "shortest_Å": 2.87, "mean_Å": 3.06}}, "charge_e": 1.07, "volume_Å³": 15.2, "moment_μB": 0.0}, "at_the_start": {"neighbours": {"Si": {"count": 8, "shortest_Å": 2.75, "mean_Å": 2.92}, "Ti": {"count": 6, "shortest_Å": 2.85, "mean_Å": 3.08}}, "charge_e": 1.16, "volume_Å³": 15.5, "moment_μB": 0.0, "atoms_near": "Si -1.06 1.50 2.04; Si 2.14 1.65 -0.78; Si 0.35 -2.78 -0.27; Si 1.89 -1.53 1.41; Ti -1.51 -1.66 -1.76; Si -1.79 -1.96 1.12; Ti 1.62 1.39 1.97; Ti -0.05 1.86 -2.31; Si -1.63 2.49 -0.31; Si -2.49 0.70 -1.71; Ti -0.24 -0.85 2.98; Ti -3.00 0.40 0.83; Si 0.34 -0.45 -3.18; Ti 0.64 3.46 0.34"}, "at_the_top": {"neighbours": {"Si": {"count": 5, "shortest_Å": 2.57, "mean_Å": 2.73}, "Ti": {"count": 7, "shortest_Å": 3.05, "mean_Å": 3.39}}, "charge_e": 1.28, "volume_Å³": 16.7, "moment_μB": 0.0, "atoms_near": "Si 1.18 2.28 -0.23; Si 0.78 -1.31 2.17; Si -1.00 -2.48 0.38; Si -0.80 -0.09 -2.63; Si 1.48 -2.60 0.00; Ti -1.20 2.23 -1.70; Ti -2.62 -1.18 -1.12; Ti 0.62 1.77 2.48; Ti 0.31 -2.36 -2.27; Si -1.90 1.90 2.32"}, "moving_most_across_the_top": "the guest", "at_the_end": {"neighbours": {"Si": {"count": 7, "shortest_Å": 2.61, "mean_Å": 2.83}, "Ti": {"count": 8, "shortest_Å": 2.92, "mean_Å": 3.28}}, "charge_e": 1.34, "volume_Å³": 14.9, "moment_μB": 0.0}, "jump_Å": 2.9, "neighbours_left_behind": 8, "other_atoms_that_moved_over_1_Å": [], "band": [[0.0, 0.0], [0.2, 0.1], [0.8, 0.61], [1.4, 0.87], [2.1, 0.4], [2.5, -0.07], [2.8, -0.53], [2.9, -0.66]], "moved_with_spin": false, "rise_in_the_cell's_pressure_from_start_to_top_GPa": 0.17, "estimated_change_at_a_relaxed_volume_eV": {"barrier": 0.0}}}, {"hop": 2, "cell": 1, "between_sites_of": "Ti", "no_binding": "Beside the vacancy the guest led to an arrangement that is lower for the host's own atom too, and that gain would count as binding.", "barrier_eV": {"r²SCAN": 0.96, "PBEsol": 0.89, "RPBE": 0.88}, "end_over_start_eV": {"r²SCAN": 0.36, "PBEsol": 0.53, "RPBE": 0.4}, "substitution_energy_eV": {"r²SCAN": 0.17, "PBEsol": 0.16, "RPBE": 0.1}, "barrier_of_the_host's_own_atom_eV": {"r²SCAN": 0.69, "PBEsol": 0.48, "RPBE": 0.59}, "vacancy's_formation_energy_with_no_guest_eV": {"r²SCAN": 2.22, "PBEsol": 2.21, "RPBE": 2.04}, "log10_of_the_hop's_rate_per_s": {"100 °C": {"r²SCAN": 0.0, "PBEsol": 0.9, "RPBE": 0.9, "spread": 0.9}, "400 °C": {"r²SCAN": 6.0, "PBEsol": 6.5, "RPBE": 6.5, "spread": 0.5}}, "in_r²SCAN": {"with_no_vacancy": {"distance_from_the_site_Å": 0.0, "neighbours": {"Si": {"count": 8, "shortest_Å": 2.6, "mean_Å": 2.74}, "Ti": {"count": 8, "shortest_Å": 2.98, "mean_Å": 3.34}}, "charge_e": 1.3, "volume_Å³": 13.7, "moment_μB": 0.0}, "at_the_start": {"neighbours": {"Si": {"count": 8, "shortest_Å": 2.65, "mean_Å": 2.77}, "Ti": {"count": 6, "shortest_Å": 3.02, "mean_Å": 3.36}}, "charge_e": 1.39, "volume_Å³": 14.3, "moment_μB": 0.0, "atoms_near": "Si -1.28 0.98 2.11; Si -1.31 -2.23 0.74; Si 1.89 1.95 0.07; Si 1.24 -0.57 -2.35; Si -1.07 -0.87 -2.40; Si -2.63 0.92 0.14; Si 1.18 -2.30 1.36; Si -0.03 2.23 -1.89; Ti -0.89 2.86 0.38; Ti 0.91 -2.81 -1.13; Ti 1.03 1.88 2.60; Ti -0.40 -1.15 3.17; Si 2.00 -0.52 2.86; Ti -3.17 -1.27 -1.03"}, "at_the_top": {"neighbours": {"Si": {"count": 7, "shortest_Å": 2.56, "mean_Å": 2.76}, "Ti": {"count": 6, "shortest_Å": 3.01, "mean_Å": 3.34}}, "charge_e": 1.32, "volume_Å³": 14.7, "moment_μB": 0.0, "atoms_near": "Si -0.07 2.54 -0.34; Si -0.65 -2.24 1.11; Si -0.73 0.02 -2.54; Si 0.49 -0.20 2.72; Si 2.38 0.74 -1.23; Si 2.69 -0.89 0.86; Ti -0.95 -2.45 -1.46; Si 1.54 -2.52 -0.72; Ti 2.20 1.67 1.45; Ti -0.62 2.19 2.26; Si -2.99 -1.64 0.32; Si -2.83 1.20 1.56; Ti 1.41 -1.19 -2.97; Ti -1.99 -0.79 2.84"}, "moving_most_across_the_top": "the guest", "at_the_end": {"neighbours": {"Si": {"count": 7, "shortest_Å": 2.59, "mean_Å": 2.74}, "Ti": {"count": 7, "shortest_Å": 2.89, "mean_Å": 3.32}}, "charge_e": 1.26, "volume_Å³": 14.7, "moment_μB": 0.0}, "jump_Å": 2.62, "neighbours_left_behind": 9, "other_atoms_that_moved_over_1_Å": ["Si 1.2", "Ti 1.1"], "band": [[0.0, 0.0], [0.2, 0.13], [0.7, 0.5], [1.0, 0.66], [1.2, 0.73], [1.4, 0.77], [1.9], [2.1, 0.78], [2.3, 0.61], [2.5, 0.34], [2.6, 0.3]], "moved_with_spin": false, "rise_in_the_cell's_pressure_from_start_to_top_GPa": -0.1, "estimated_change_at_a_relaxed_volume_eV": {"barrier": 0.0}}}, {"hop": 3, "cell": 2, "between_sites_of": "Ti", "barrier_eV": {"r²SCAN": 1.12, "PBEsol": 1.11, "RPBE": 1.05}, "end_over_start_eV": {"r²SCAN": 0.4, "PBEsol": 0.56, "RPBE": 0.4}, "substitution_energy_eV": {"r²SCAN": 0.11, "PBEsol": 0.06, "RPBE": 0.06}, "binding_to_the_vacancy_eV": {"r²SCAN": 0.28, "PBEsol": 0.27, "RPBE": 0.25}, "activation_over_the_host's_own_atom_eV": {"r²SCAN": -0.25, "PBEsol": -0.21, "RPBE": -0.2}, "barrier_of_the_host's_own_atom_eV": {"r²SCAN": 1.09, "PBEsol": 1.05, "RPBE": 1.0}, "vacancy's_formation_energy_with_no_guest_eV": {"r²SCAN": 1.97, "PBEsol": 2.03, "RPBE": 1.84}, "log10_of_the_hop's_rate_per_s": {"100 °C": {"r²SCAN": -2.2, "PBEsol": -2.1, "RPBE": -1.3, "spread": 0.9}, "400 °C": {"r²SCAN": 4.8, "PBEsol": 4.8, "RPBE": 5.3, "spread": 0.5}}, "in_r²SCAN": {"with_no_vacancy": {"distance_from_the_site_Å": 0.1, "neighbours": {"Si": {"count": 6, "shortest_Å": 2.61, "mean_Å": 2.8}, "Ti": {"count": 8, "shortest_Å": 2.86, "mean_Å": 3.09}}, "charge_e": 1.17, "volume_Å³": 14.8, "moment_μB": 0.0}, "at_the_start": {"neighbours": {"Si": {"count": 6, "shortest_Å": 2.62, "mean_Å": 2.78}, "Ti": {"count": 7, "shortest_Å": 2.9, "mean_Å": 3.15}}, "charge_e": 1.29, "volume_Å³": 14.9, "moment_μB": 0.0, "atoms_near": "Si 2.15 0.26 -1.49; Si -1.31 -1.42 -1.91; Si -2.08 1.83 0.30; Si 2.34 1.39 0.64; Si -1.23 1.77 -1.89; Si -1.40 -0.87 2.35; Ti 1.01 0.28 2.70; Ti -2.86 -0.57 -0.02; Ti 2.85 -1.22 0.62; Ti 0.24 2.99 1.08; Ti 1.25 -2.04 -2.10; Ti 0.20 0.26 -3.22; Ti 1.18 2.77 -1.74; Si -1.13 1.73 2.83; Si 1.23 -3.27 0.41"}, "at_the_top": {"neighbours": {"Si": {"count": 6, "shortest_Å": 2.66, "mean_Å": 2.84}, "Ti": {"count": 6, "shortest_Å": 2.84, "mean_Å": 3.22}}, "charge_e": 1.25, "volume_Å³": 16.0, "moment_μB": 0.0, "atoms_near": "Si -1.14 -0.01 -2.40; Si 1.63 -2.12 0.03; Si -1.33 0.66 2.25; Ti -2.64 0.91 -0.53; Si 1.68 -0.87 2.21; Ti 1.45 -0.75 -2.46; Si -0.81 -2.92 0.11; Ti 1.17 1.61 2.30; Si 2.08 1.52 -1.69; Ti 3.07 0.09 0.28; Si -3.01 -1.75 -0.31"}, "moving_most_across_the_top": "the guest", "at_the_end": {"neighbours": {"Si": {"count": 7, "shortest_Å": 2.61, "mean_Å": 2.75}, "Ti": {"count": 7, "shortest_Å": 2.9, "mean_Å": 3.41}}, "charge_e": 1.26, "volume_Å³": 15.3, "moment_μB": 0.0}, "jump_Å": 2.62, "neighbours_left_behind": 8, "other_atoms_that_moved_over_1_Å": [], "band": [[0.0, 0.0], [0.6, 0.54], [1.4, 1.1], [1.9, 0.97], [2.3, 0.6], [2.6, 0.38], [2.6, 0.35]], "moved_with_spin": false, "rise_in_the_cell's_pressure_from_start_to_top_GPa": 0.19, "estimated_change_at_a_relaxed_volume_eV": {"barrier": 0.0}}}, {"hop": 4, "cell": 3, "between_sites_of": "Ti", "barrier_eV": {"r²SCAN": 1.17, "PBEsol": 1.27, "RPBE": 1.12}, "end_over_start_eV": {"r²SCAN": 0.6, "PBEsol": 0.66, "RPBE": 0.52}, "substitution_energy_eV": {"r²SCAN": -0.55, "PBEsol": -0.54, "RPBE": -0.51}, "binding_to_the_vacancy_eV": {"r²SCAN": 0.14, "PBEsol": 0.15, "RPBE": 0.13}, "activation_over_the_host's_own_atom_eV": {"r²SCAN": -0.06, "PBEsol": -0.07, "RPBE": -0.03}, "barrier_of_the_host's_own_atom_eV": {"r²SCAN": 1.08, "PBEsol": 1.18, "RPBE": 1.02}, "vacancy's_formation_energy_with_no_guest_eV": {"r²SCAN": 2.47, "PBEsol": 2.56, "RPBE": 2.29}, "log10_of_the_hop's_rate_per_s": {"100 °C": {"r²SCAN": -2.9, "PBEsol": -4.2, "RPBE": -2.3, "spread": 1.9}, "400 °C": {"r²SCAN": 4.4, "PBEsol": 3.7, "RPBE": 4.8, "spread": 1.1}}, "in_r²SCAN": {"with_no_vacancy": {"distance_from_the_site_Å": 0.1, "neighbours": {"Si": {"count": 8, "shortest_Å": 2.73, "mean_Å": 2.87}, "Ti": {"count": 8, "shortest_Å": 2.94, "mean_Å": 3.4}}, "charge_e": 1.34, "volume_Å³": 15.1, "moment_μB": 0.0}, "at_the_start": {"neighbours": {"Si": {"count": 8, "shortest_Å": 2.73, "mean_Å": 2.86}, "Ti": {"count": 7, "shortest_Å": 3.18, "mean_Å": 3.46}}, "charge_e": 1.42, "volume_Å³": 15.4, "moment_μB": 0.0, "atoms_near": "Si -1.60 -0.68 -2.11; Si 0.68 2.45 -1.07; Si 2.09 1.65 0.77; Si -1.25 -2.44 -0.62; Si 0.25 -1.17 2.63; Si 2.00 -1.41 -1.60; Si 0.42 0.11 -2.94; Si -2.64 1.38 0.05; Ti -1.97 0.40 2.46; Ti 1.07 -2.99 0.44; Ti 3.35 -0.48 0.51; Si -3.38 -0.95 0.75; Ti -1.54 2.15 -2.42"}, "at_the_top": {"neighbours": {"Si": {"count": 7, "shortest_Å": 2.62, "mean_Å": 2.91}, "Ti": {"count": 6, "shortest_Å": 3.1, "mean_Å": 3.37}}, "charge_e": 1.37, "volume_Å³": 16.5, "moment_μB": 0.0, "atoms_near": "Si 2.46 -0.36 0.83; Si -2.55 -0.77 -0.10; Si 1.46 0.88 -2.22; Si -2.15 1.86 -0.35; Si -0.14 2.84 0.58; Ti 2.26 2.11 -0.02; Ti -1.42 0.42 -2.78; Si -1.04 0.83 2.95; Si 0.55 -1.58 -2.82; Ti -1.73 -1.58 2.39; Si -1.38 -2.44 -1.86; Ti -0.23 2.76 -1.94; Ti 1.08 -0.61 3.22"}, "moving_most_across_the_top": "the guest", "at_the_end": {"neighbours": {"Si": {"count": 6, "shortest_Å": 2.65, "mean_Å": 2.7}, "Ti": {"count": 7, "shortest_Å": 3.11, "mean_Å": 3.29}}, "charge_e": 1.38, "volume_Å³": 15.3, "moment_μB": 0.0}, "jump_Å": 2.64, "neighbours_left_behind": 9, "other_atoms_that_moved_over_1_Å": [], "band": [[0.0, 0.0], [0.1, 0.12], [0.1, 0.36], [0.5, 0.71], [1.1, 1.12], [1.6, 1.13], [1.9, 1.15], [2.3, 0.99], [2.5, 0.85], [2.5, 0.75], [2.6, 0.65]], "moved_with_spin": false, "rise_in_the_cell's_pressure_from_start_to_top_GPa": 0.5, "estimated_change_at_a_relaxed_volume_eV": {"barrier": -0.01}}}], "run_times": ["r²SCAN relaxations and elastic bands in our DFT code, for a hop into a vacancy, 4 runs (107 atoms): 23 to 32 s each on one H200.", "searches for lower electronic states, and single points in r²SCAN, PBEsol and RPBE, in our DFT code, 6 runs (107 to 108 atoms): 31 to 106 s each on one H200.", "a search for paths on the learned potential PET-MAD-S 1.6, 4 runs (107 atoms): 400 to 459 s each on 4 vCPUs (Intel Xeon).", "r²SCAN relaxations and elastic bands in our DFT code, for a hop into a vacancy, 4 runs (107 atoms): 21 to 29 s each on one H100.", "searches for lower electronic states, and single points in r²SCAN, PBEsol and RPBE, in our DFT code, 9 runs (107 to 108 atoms): 32 to 106 s each on one H100.", "r²SCAN relaxations in our DFT code, of a guest on the host's site, 4 runs (108 atoms): 105 to 120 s each on 8 vCPUs (AMD EPYC 9755).", "r²SCAN relaxation of an element's crystal in our DFT code, 2 runs (2 atoms): 12 s each on 8 vCPUs (AMD EPYC).", "PBEsol relaxation of an element's crystal in our DFT code, 2 runs (2 atoms): 8 s each on 8 vCPUs (AMD EPYC).", "RPBE relaxation of an element's crystal in our DFT code, 2 runs (2 atoms): 8 to 9 s each on 8 vCPUs (AMD EPYC)."]}